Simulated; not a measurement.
{"formula": "In(SeH)Se", "space_group": "Cc", "property": "effective masses", "method": {"name": "r²SCAN+rVV10 without spin–orbit coupling or phonons, as the bare bands' conductivity masses, averaged over each edge's carriers at 300 K", "program": "The DFT code and BoltzTraP2 26.3.1", "known_error": "In our tests against HSE06 with spin–orbit coupling, r²SCAN's mean masses were 8% off for the electrons of 12 semiconductors and 13% off for the holes of nine, which were mostly too light."}, "notes": ["The layers lie in the bc plane.", "A carrier's mass is the harmonic mean over directions.", "The distance to the next band is the least at one k-point, among the states within 0.1 eV of the edge.", "Coordinates of k are in the reciprocal axes of the conventional cell."], "caution": "The crystal's structure or ground state is in some doubt; see the notes after the results.", "structure": {"cell": {"a": 13.961, "b": 4.061, "c": 6.965, "beta": 99.6}, "sites": [["In", "4a", 0, 0.2437, 0], ["H", "4a", 0.1857, 0.4381, 0.2338], ["Se", "4a", 0.1831, 0.2075, 0.068], ["Se", "4a", 0.4111, 0.246, 0.8046]], "relaxed_in": "r²SCAN+rVV10", "starting_structure": "a calculated one from the Alexandria database"}, "values": {"electron_mass_mₑ": 0.19, "electron_masses_by_direction_mₑ": {"along b": 0.17, "at 4° from the normal to the ab plane": 0.18, "at 4° from a": 0.21}, "electron_mass_within_layers_mₑ": 0.18, "electron_density_of_states_mass_mₑ": 0.18, "effective_density_of_conduction_states_at_300_K_per_cm3": 1.9e+18, "conduction_bottom_at": "Γ", "distance_to_the_next_conduction_band_eV": 1.54, "hole_mass_mₑ": 1.1, "hole_masses_by_direction_mₑ": {"along c": 0.76, "along b": 0.8, "normal to the bc plane": 22}, "hole_mass_within_layers_mₑ": 0.78, "hole_density_of_states_mass_mₑ": 1.9, "effective_density_of_valence_states_at_300_K_per_cm3": 6.8e+19, "valence_top_at": "zone-boundary point k = (1, 0, 0)", "distance_to_the_next_valence_band_eV": 0.23}, "ground_state": {"method": "r²SCAN+rVV10", "program": "dft", "energy_above_hull_meV_per_atom": 6, "magnetic_order": "none"}, "notes_on_the_results": {"notes": ["The remaining notes are on the crystal's structure and ground state.", "At its size, the gap in r²SCAN+rVV10 is typically 20 to 40% too narrow, by our tests, and can be under half the real one."]}, "run_times": {"this_property": ["r²SCAN+rVV10 single point with band energies, 5 runs (8 atoms, 60 k-points): from 8 s (bands at 80 k-points) to 15 s (bands at 320 k-points) on 16 vCPUs (Intel Xeon), summing to 60 s.", "r²SCAN+rVV10 single point with band energies (8 atoms, 60 k-points, bands at 52 k-points): 25 s on 4 vCPUs (Intel Xeon).", "BoltzTraP2, band interpolation and Boltzmann transport (8 atoms, 3 bands, 558 irreducible k-points): 24 s on 4 vCPUs (AMD EPYC).", "Together these used 19 vCPU-minutes."]}}